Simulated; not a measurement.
{"formula": "Nb6FeSn", "space_group": "Pm-3", "property": "magnetic moments under pressure", "method": {"name": "r²SCAN, from cells of slightly less and more volume with the shape and atoms relaxed, at 0 K", "program": "dft", "known_error": "In our tests of r²SCAN on three strongly magnetic metals, the net moment's fall with pressure was within 12% of the measured one in two of them, but three times too small in YFe₂, and in 29 crystals whose d ln m/d ln V was 1 or more, another meta-GGA found no magnetic order in half, and typically differed by a factor of two in the rest."}, "notes": ["The values leave out spin–orbit coupling.", "The remaining notes are on the crystal's structure and ground state.", "r²SCAN puts the magnetic metals Cr, Fe and Co too low in energy beside many of their compounds, so one that has been made can seem unstable, most of all where that element is among its competing phases.", "r²SCAN can give a metal moments that are too large, or that the real one lacks, and can choose the wrong order."], "structure": {"cell": {"a": 5.21}, "sites": [["Nb", "6f", 0.2396, 0, 0.5], ["Fe", "1a", 0, 0, 0], ["Sn", "1b", 0.5, 0.5, 0.5]], "relaxed_in": "r²SCAN", "starting_structure": "a calculated one from the Alexandria database"}, "values": {"log_moment_slope_with_log_volume": 1.17, "hydrostatic_bulk_modulus_GPa": 170}, "ground_state": {"method": "r²SCAN", "program": "dft", "energy_above_hull_meV_per_atom": 50, "magnetic_order": "antiferromagnetic"}, "notes_on_the_results": {"notes": ["With 2% less and more volume (steps of 0.02 in ln V), and the shape and atoms relaxed, in the same magnetic order, the pressure changes by +3.54 and −3.26 GPa, which is a bulk modulus of 170 GPa.", "The integral of the spin density's size, which is 0.46 μB per atom, changes by −2.38% when squeezed and by +2.28% when stretched, so d ln m/d ln V is 1.17."]}, "run_times": {"this_property": ["r²SCAN relaxation in a fixed cell, 6 runs (16 atoms, 300 k-points, spin-polarised): from 24 s (3 steps) to 93 s (1 step) on 16 vCPUs, summing to 5.1 min."]}}